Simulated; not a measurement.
{"formula": "Nb2TeSe3", "space_group": "P3m1", "property": "band gap", "method": {"name": "HSE06, without phonons or spin–orbit coupling", "program": "dft", "known_error": "In our tests HSE06 left no gap in two magnets that are measured to have one of about 1 eV or more."}, "notes": ["The calculation keeps the crystal's symmetry, so it could miss a gap that needs orbitals or charges to order, or atoms to pair.", "Spin–orbit coupling, which is left out, can open a gap in a partly filled 4d or 5d shell.", "An atomic sphere holds only a third to three quarters of a 4d or 5d ion's spin.", "The remaining notes are on the crystal's structure and ground state.", "r²SCAN+rVV10 can give a metal moments that are too large, or that the real one lacks, and can choose the wrong order."], "caution": "The crystal's structure or ground state is in some doubt; see the notes after the results.", "structure": {"cell": {"a": 3.53, "c": 13.151}, "sites": [["Nb", "1a", 0, 0, 0], ["Nb", "1a", 0, 0, 0.4751], ["Te", "1b", "1/3", "2/3", 0.6217], ["Se", "1b", "1/3", "2/3", 0.3538], ["Se", "1c", "2/3", "1/3", 0.1253], ["Se", "1c", "2/3", "1/3", 0.8745]], "relaxed_in": "r²SCAN+rVV10", "starting_structure": "a calculated one from the Open Quantum Materials Database"}, "values": {"band_gap_eV": 0.0, "sizes_of_the_largest_moments_within_atomic_spheres_μB": {"Nb": 0.61}}, "ground_state": {"method": "r²SCAN+rVV10", "program": "dft", "energy_above_hull_meV_per_atom": 21, "band_gap_eV": 0.0, "band_gap_with_spin_orbit_eV": 0.0, "magnetic_order": "ferromagnetic", "kind_of_order_is_decided_in_this_method": false}, "notes_on_the_results": {"notes": ["It isn't counted as a half-metal in HSE06: the minority spin has a gap of 0.48 eV, but the Fermi level lies at or beyond its upper edge.", "The remaining notes are on the crystal's structure and ground state.", "The magnetic order is undecided, since the lowest states are too close to rank with confidence."]}, "run_times": {"this_property": ["HSE06 single point with band energies, 2 runs (6 atoms, 144 k-points, bands at 6 k-points, spin-polarised): 86 to 95 s each on 16 vCPUs (AMD EPYC).", "PBEsol+U single point, 6 runs (6 atoms, 36 k-points, spin-polarised): 6 to 13 s each on 4 vCPUs (AMD EPYC), summing to 53 s.", "PBEsol+U search for the lowest filling of the orbitals (6 atoms, 36 k-points, spin-polarised, light settings): 17 s on 4 vCPUs (AMD EPYC).", "Together these used 53 vCPU-minutes."]}}